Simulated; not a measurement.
{"formula": "YAl3", "space_group": "P6_3/mmc", "property": "surface energy and work function", "of": {"face": "(0 0 0 1)", "termination": "YAl3, with YAl3 at 2.29 Å beneath it as cut"}, "method": {"name": "r²SCAN on a slab", "program": "dft", "known_error": "In our r²SCAN tests, work functions were 0.2 eV too low on average and up to 0.7 (37 faces of 16 crystals), and five elements' mean surface energies within 21% of measurement; compounds' are untested."}, "notes": ["The surface stress is rough: in our test on one face of a metal, it went from 0.8 to 1.9 N/m with the mesh and the thickness.", "The cut breaks 17.5 Al–Al (2.78 Å) and 17.5 Y–Al (3.08 Å) bonds per nm², for the two new faces together.", "The slab is bare and stoichiometric. A learned potential (PET-OMat) chose its cut and starting positions, from which r²SCAN relaxed it. A reconstruction may have been missed, and no other thickness was tried."], "values": {"surface_energy_J_per_m2": 1.4, "work_function_eV": 4.02, "tensile_surface_stress_averaged_over_directions_N_per_m": 1.8, "outer_atoms_move_out_from_slab_middle_A": {"Y": -0.07, "Al": 0.06}}, "structure": {"cell": {"a": 6.287, "c": 4.589}, "sites": [["Y", "2c", "1/3", "2/3", 0.25], ["Al", "6h", 0.8553, 0.7106, 0.25]], "relaxed_in": "r²SCAN", "starting_structure": "a calculated one from the Materials Project", "slab": {"atoms": 24, "thickness_A": 13.8, "surface_cell": {"a": 6.29, "b": 6.29, "gamma": 120.0}}}, "ground_state": {"method": "r²SCAN", "program": "dft", "energy_above_hull_meV_per_atom": 0, "magnetic_order": "none"}, "run_times": {"this_property": ["The learned potential PET-OMat, first guess at the structure, which DFT may not use (8 atoms): 10 s on 4 vCPUs (Intel Xeon).", "The learned potential PET-OMat, screening and relaxations of candidate slabs, 3 runs (at most 112 atoms): from 19 s (1 face) to 1.9 min (12 faces) on 16 vCPUs, summing to 2.7 min.", "r²SCAN relaxation in a fixed cell (24 atoms, 48 k-points, cell with vacuum, 4 steps): 17 s on 16 vCPUs (AMD EPYC).", "r²SCAN relaxation in a fixed cell, 2 runs (24 atoms, 36 k-points, cell with vacuum): 21 s (4 steps) and 54 s (6 steps) on 4 vCPUs (Intel Xeon).", "r²SCAN single point (24 atoms, 108 k-points, cell with vacuum): 17 s on 16 vCPUs (AMD EPYC).", "r²SCAN single point, 5 runs: from 6 s (8 atoms, 1,215 k-points) to 32 s (24 atoms, 81 k-points, cell with vacuum) on 4 vCPUs, summing to 1.9 min.", "Together these used 65 vCPU-minutes.", "These runs were for 3 cuts of its faces together."]}}